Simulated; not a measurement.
{"formula": "Mg2PdAg", "space_group": "P4/mmm", "property": "electric field gradients and quadrupole couplings", "method": {"name": "r²SCAN", "program": "our DFT code", "known_error": "In our tests on 74 crystals, 83 quadrupole couplings of various elements lay typically 10% from the measured ones, and within 25% four times in five, though small ones can be far off."}, "notes": ["The gradients are for atoms at rest. Vzz is the tensor's principal value of largest size. A coupling is the size of eQVzz/h, for the isotope's tabulated quadrupole moment Q (Stone, IAEA, INDC(NDS)-0833, 2021).", "The gradient at Pd is what is left of large parts that cancel. In our repeats of gradients over 0.3 × 10²¹ V/m² that passed our other checks, our DFT code's and VASP's sizes differed by over a quarter at 3 of 36 sites of Pd and 12 of 55 of Pt."], "caution": "Some of these results are doubtful; see the notes after them.", "values": {"sites": {"Mg": {"Vzz_1e21_V_per_m2": 0.02}, "Pd": {"Vzz_1e21_V_per_m2": 2.14, "asymmetry": 0.0, "isotope": "105Pd", "quadrupole_coupling_size_MHz": 34.1, "highest_NQR_line_MHz": 10.2}, "Ag": {"Vzz_1e21_V_per_m2": -0.44, "asymmetry": 0.0}}}, "structure": {"cell": {"a": 3.197, "c": 6.61}, "sites": [["Mg", "2g", 0, 0, 0.2333], ["Pd", "1c", 0.5, 0.5, 0], ["Ag", "1d", 0.5, 0.5, 0.5]], "relaxed_in": "r²SCAN", "starting_structure": "a calculated one from the Materials Project"}, "ground_state": {"method": "r²SCAN", "program": "our DFT code", "energy_above_hull_meV_per_atom": 0, "magnetic_order": "none"}, "notes_on_the_results": {"notes": ["At Pd and Ag, a coarser mesh of k-points may change the gradient by up to a quarter, or by 0.04 × 10²¹ V/m² where it is small.", "At Mg the asymmetry comes out as 0.00, with Vzz along c, and 25Mg's coupling and highest NQR line as 0.08 and 0.024 MHz. Only Vzz is given as a value, and it shows only that the gradient is near zero, since in a metal so small a one may be mostly the k-mesh's noise."]}, "run_times": {"this_property": ["Our DFT code, r²SCAN single point with electric field gradients (4 atoms, 14,872 k-points): 10 s on 16 vCPUs (AMD EPYC).", "Our DFT code, r²SCAN single point with electric field gradients (4 atoms, 5,776 k-points): 19 s on 4 vCPUs (AMD EPYC).", "Together these used 3.9 vCPU-minutes."]}}